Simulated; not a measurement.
{"formula": "Mg3ZnO4", "space_group": "Pm-3m", "property": "point defect", "of": {"defect": "interstitial Mg"}, "method": {"name": "r²SCAN supercell at one k-point, searched from several starting structures in PBEsol, corrected for its size, and set against HSE06's band edges", "program": "VASP 6.6.1, with our DFT code for the band edges and the permittivity, and pydefect 0.10.1 for the correction", "known_error": "This sort of defect wasn't checked systematically, but donors' levels deeper than 0.1 eV were 0.4 eV from measured ones on average, and anion vacancies' 0.6 eV; formation energies were 0.5 eV off for Schottky and Frenkel pairs, nearly all in halides, and a like calculation of neutral oxygen vacancies was 0.8 eV off."}, "notes": ["Charges from +2 to 0 were calculated, in a supercell of 96 atoms whose images lie 10.3 Å apart. There, at one mean-value k-point, away from Γ, VASP relaxed six defect structures with PBEsol, and then, with r²SCAN, the best at each charge that the defect held. A relaxation stops, often at its first step in the second functional, once it is predicted to gain under 4 meV more in the first or 8 meV in the second, and that gain is counted. One that runs out of steps may have up to 50 meV left. The size correction (after Kumagai and Oba) uses a static permittivity of 12.3.", "O₂ is taken as no richer than at 1000 K and 1 bar, and all else is at 0 K.", "Only its likeliest places were calculated, so a lower one may have been missed. Only the nearest neighbours are listed, so longer bonds may be left out. HSE06 often makes so wide a gap too narrow, by a few tenths of an eV or, in the widest, by over 2 eV, so levels may lie further from one edge or both than is given, and one just inside the true gap may be missed. The edges' error also passes into the formation energies of charged states, and of those with a shallow or localised carrier.", "The remaining notes are on the crystal's structure and ground state.", "The gap in r²SCAN is typically 20 to 30% too narrow, by our tests."], "caution": "Some of these results are doubtful; see the notes after them.", "values": {"host_band_gap_eV": 4.2, "stable_charges": [2, 1], "further_charges_may_be_stable": true, "transition_levels": [{"charges": "+2/+1", "above_valence_band_eV": null, "below_conduction_band_eV": null}], "formation_energy_with_fermi_level_at_valence_band_top_eV": {"+2": 1.92, "+1": null}, "formation_energy_with_fermi_level_in_mid_gap_eV": 6.12, "growth_for_these_energies": {"favours_the_defect": "most", "chemical_potentials_from_elements_at_0_K_eV": {"Mg": -2.67}, "in_equilibrium_with": ["the phases into which the crystal would decompose, in its place", "elemental Zn", "solid MgO from the Materials Project", "solid ZnO from the Materials Project"]}, "opposite_growth": {"chemical_potentials_from_elements_at_0_K_eV": {"Mg": -4.85}, "in_equilibrium_with": ["the phases into which the crystal would decompose, in its place", "O₂ gas at 1000 K and 1 bar", "solid MgO from the Materials Project"], "adds_to_formation_energy_eV": 2.17}}, "structure": {"cell": {"a": 4.223}, "sites": [["Mg", "3c", 0, 0.5, 0.5], ["Zn", "1a", 0, 0, 0], ["O", "1b", 0.5, 0.5, 0.5], ["O", "3d", 0.5, 0, 0]], "relaxed_in": "r²SCAN", "starting_structure": "a calculated one from the Materials Project"}, "ground_state": {"method": "r²SCAN", "program": "our DFT code", "energy_above_hull_meV_per_atom": 22, "magnetic_order": "none"}, "notes_on_the_results": {"notes": ["Aligned by the mean electrostatic potential, HSE06's valence-band top lies 0.97 eV below r²SCAN's, and its conduction-band bottom 0.21 eV above r²SCAN's, whose gap is 3.02 eV with the supercell's settings. Unless it is said below, a deep level stays put while those edges move, so its depth changes by that edge's shift.", "The level (+2/+1) isn't settled: at a charge of +1, the search for a trapped electron found only one that has at most a quarter of its orbital on any one atom, and whose depth this method can't give. Such a carrier can still be a small polaron that one atom shares with its neighbours. By r²SCAN or r²SCAN+rVV10, with the self-interaction taken out, most that we examined had over two thirds of their orbital on seven atoms. It isn't known whether the defect can turn negative.", "At a charge of +2, it has 6 O at 1.93 to 2.34 Å and 1 Zn at 2.27 Å, and one Zn atom has moved 1.9 Å away from it.", "At a charge of 0 it or the atoms near it can rearrange, but the best such structure that was found misses being stable by 0.32 eV where it comes nearest: it has 4 O at 1.88 to 2.21 Å and 1 Zn at 2.13 Å, and one Zn atom has moved 0.8 Å away from it.", "These energies put the crystal 22 meV per atom above its competing phases of other formulas, which is within the functional's error, so it is taken as level with them, which narrows the chemical potentials' range or fixes them. From its element at 0 K, whatever else that would form, it costs 2.67 eV less.", "These further numbers aren't settled. A state at a charge of +1 isn't counted, since a carrier might trap itself more deeply. If it is counted, then by r²SCAN's own states, at +2, +1 and 0, the metastable (+1/0) lies 0.05 eV below the conduction-band bottom, and (+2/+1) lies 0.24 eV inside the conduction band. At a charge of +1 the search for a trapped electron found one that is bound by 0.46 eV, but only 22% of it lies on its leading atom. The distortion that traps the electron costs 0.93 eV, so that its light would peak at 2.81 eV.", "Whether a charge more negative than +1 is stable isn't known, since that turns on an energy that this method can't give.", "These numbers aren't settled, and are only for information. With the Fermi level at the valence-band top, the formation energy came out at 6.01 eV or less at a charge of +1 and 10.19 eV or less at 0. A bound isn't a run's energy, but that of the next charge with a weakly bound carrier added."]}, "run_times": {"this_property": ["Our DFT code, r²SCAN single point (8 atoms, 128 k-points): 4 s on 4 vCPUs (AMD EPYC).", "Our DFT code, HSE06 single point with band energies (8 atoms, 5×5×5 k-mesh, bands at 1 k-point): 11 s on 16 vCPUs (AMD EPYC).", "Our DFT code, r²SCAN single point with band energies (8 atoms, 256 k-points, bands at 4 k-points): 3 s on 4 vCPUs (Intel Xeon 6975P-C).", "Our DFT code, r²SCAN DFPT Γ-point phonons, permittivity and Born charges with their ground state (8 atoms, 128 k-points, further k-points of its own for the field's response): 25 s on 4 vCPUs (Intel Xeon 6975P-C).", "pydefect, finite-size charge corrections, 11 runs: 2 to 4 s each on 4 vCPUs, summing to 32 s.", "Its runs, timed or not, include those on the perfect crystal, and any on an element, but not those behind its hull of competing phases."]}}